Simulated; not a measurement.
{"formula": "La2SF4", "space_group": "P4_2/mnm", "property": "spin–orbit splittings at the band edges", "method": {"name": "r²SCAN with spin–orbit coupling", "program": "dft", "known_error": "In our tests on 11 semiconductors with no atom heavier than tellurium, r²SCAN's split-off energies were typically 5% under the measured ones (in Carrier and Wei, arXiv:cond-mat/0403409), while its gaps are usually too narrow, and its spin splittings have had only one test against measurement (Sakano et al., arXiv:1205.3005)."}, "notes": ["The bands, and so the gap, were made self-consistent with spin–orbit coupling, with no atom moved.", "The crystal has an inversion, which with time reversal keeps every level twofold, so no band's spins are split.", "The remaining notes are on the crystal's structure and ground state.", "The gap of a halide in r²SCAN is typically 25 to 35% too narrow, by our tests."], "caution": "The crystal's structure or ground state is in some doubt; see the notes after the results.", "structure": {"cell": {"a": 7.479, "c": 3.999}, "sites": [["La", "4f", 0.2804, 0.2804, 0], ["S", "2a", 0, 0, 0], ["F", "8i", 0.1671, 0.5894, 0]], "relaxed_in": "r²SCAN", "starting_structure": "a calculated one from the Alexandria database"}, "values": {"r²SCAN_gap_without_the_coupling_eV": 4.16, "r²SCAN_gap_with_the_coupling_eV": 4.16, "valence_top_at": "Γ", "conduction_bottom_at": "Γ", "valence_spin_splitting_meV": 0, "valence_spin_splitting_coefficient_α_eV_Å": 0, "conduction_spin_splitting_meV": 0, "conduction_spin_splitting_coefficient_α_eV_Å": 0}, "ground_state": {"method": "r²SCAN", "program": "dft", "energy_above_hull_meV_per_atom": 6, "magnetic_order": "none"}, "notes_on_the_results": {"notes": ["Without the coupling, neither edge is a threefold level that lies clear of the other bands, so no split-off energy is given.", "The remaining notes are on the crystal's structure and ground state.", "Another structure of this formula, one from OQMD in space group R-3m, lies 6 meV per atom below the crystal."]}, "run_times": {"this_property": ["r²SCAN+SOC single point with band energies (14 atoms, 54 k-points, with a search for the band edges over many further k-points): 9 s on 16 vCPUs (AMD EPYC)."]}}